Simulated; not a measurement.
{"material": "amorphous Ge₃₈Sb₂₂Te₄₀", "nominal_atomic_percent": {"Ge": 38.0, "Sb": 22.0, "Te": 40.0}, "how_its_cells_were_made": "A learned potential (a NEP) cooled 6 melts of about 100 atoms (starting temperature 1200 K) at 0.7 to 2.1 K/ps, under 0.3 GPa, and another, PET-MAD, annealed them. VASP, in r²SCAN+rVV10 without spin, then relaxed each glass's atoms and volume at 0 K. The melts were cooled under a load, which was chosen to bring six trial glasses near their measured densities. So fast a quench leaves more disorder than a real glass has, and the composition may really crystallise or unmix.", "cell": "Number 2 of 6. One cell's values scatter about the glass's.", "atoms_in_the_cell": {"Ge": 38, "Sb": 22, "Te": 40}, "structure": {"method": "A learned potential's quench, last relaxed in r²SCAN+rVV10 by our DFT code.", "cubic_cell_side_angstrom": 14.674, "positions_angstrom": {"Ge": [[0.45, 10.87, 8.92], [4.12, 6.6, 10.72], [14.08, 2.69, 5.87], [4.59, 0.13, 14.06], [8.17, 6.01, 11.62], [12.74, 7.02, 11.17], [1.2, 6.24, 4.95], [4.88, 13.01, 10.48], [12.74, 11.19, 4.16], [6.36, 9.99, 0.78], [12.84, 12.13, 12.32], [6.94, 14.11, 2.07], [5.68, 10.58, 13.13], [2.36, 6.11, 2.72], [11.96, 14.17, 6.21], [2.45, 9.57, 0.88], [9.96, 2.08, 1.81], [4.56, 7.16, 3.2], [2.06, 6.25, 13.53], [9.62, 0.04, 13.05], [1.72, 3.77, 13.32], [7.32, 4.81, 5.98], [6.54, 8.1, 7.25], [8.47, 2.41, 3.93], [4.48, 9.41, 2.22], [14.18, 1.33, 3.79], [2.66, 13.24, 13.52], [1.29, 7.41, 0.89], [13.36, 5.16, 2.83], [0.66, 8.56, 5.53], [0.89, 13.95, 4.3], [14.07, 14.32, 12.68], [14.44, 9.61, 3.44], [4.59, 7.39, 5.69], [8.25, 2.43, 9.81], [1.06, 9.95, 11.37], [9.18, 11.71, 4.48], [11.43, 10.33, 7.27]], "Sb": [[0.78, 4.41, 9.44], [1.54, 2.2, 7.43], [3.0, 0.34, 5.61], [13.47, 5.26, 5.5], [6.83, 5.94, 2.35], [3.02, 10.58, 13.2], [3.86, 11.38, 3.91], [1.36, 11.5, 2.42], [11.63, 0.53, 3.78], [14.52, 2.97, 1.67], [8.99, 10.52, 10.44], [13.45, 7.72, 1.68], [6.72, 8.91, 11.28], [11.79, 3.07, 11.78], [4.76, 1.01, 9.73], [10.72, 6.16, 14.51], [2.53, 3.45, 2.62], [14.45, 0.33, 8.79], [14.07, 12.55, 6.11], [9.05, 4.99, 9.19], [12.24, 1.72, 7.61], [6.18, 12.97, 6.8]], "Te": [[5.98, 3.38, 4.24], [12.16, 5.08, 9.35], [3.05, 5.42, 6.58], [4.57, 7.02, 13.39], [3.86, 3.24, 0.18], [6.23, 5.39, 8.33], [6.39, 13.09, 12.82], [10.29, 0.78, 10.39], [6.45, 2.23, 11.7], [11.82, 12.83, 2.3], [10.47, 12.12, 13.3], [4.34, 13.9, 1.95], [10.21, 7.78, 11.97], [3.36, 13.01, 7.56], [10.85, 9.45, 4.69], [8.09, 11.8, 1.48], [6.82, 10.55, 5.46], [0.57, 13.89, 0.3], [3.15, 3.89, 11.0], [9.49, 3.37, 6.25], [1.7, 13.46, 11.09], [12.67, 11.65, 9.76], [6.87, 1.44, 7.82], [3.01, 9.58, 6.11], [9.92, 12.78, 7.04], [13.21, 5.3, 13.39], [4.9, 9.37, 9.21], [8.08, 6.97, 4.71], [14.55, 2.12, 11.05], [9.44, 8.82, 8.28], [8.08, 8.07, 0.8], [13.92, 9.95, 13.32], [7.39, 12.73, 9.41], [11.98, 1.14, 14.01], [14.06, 8.54, 7.83], [1.38, 7.25, 11.12], [10.75, 4.71, 2.46], [7.41, 1.52, 0.63], [7.95, 14.53, 4.41], [9.18, 4.07, 13.34]]}}, "density": {"method": "The volume that VASP's r²SCAN+rVV10 gave after the learned potential's quench.", "known_error": "It was about 4% under the measured density in 32 chalcogenide glasses and films.", "g_per_cm3": 5.54}, "thermal_conductivity": {"method": "Calculated by the harmonic theory of Allen and Feldman, in r²SCAN+rVV10 without spin, by our plane-wave PAW DFT code. That relaxed the cell's atoms again at its volume, to 0.003 eV/Å, and found its force constants by perturbation theory, at 300 eV and Γ. They were interpolated to 4×4×4 wavevectors. The long-ranged forces of the Born charges are left out in this cell, where the filled and empty levels at that k-point, which may be a defect's, lie within 0.5 eV, and the levels there are smeared by 0.05 eV. A mode's diffusivity sums its couplings to the others by the heat flux, and we gave that sum's delta function a Gaussian's standard deviation of 0.33 meV, which is four spacings of the lower half of the modes. The modes have Bose–Einstein statistics, and the structure is frozen at every temperature. Anharmonicity, the long free paths of sound waves, any electrons' heat and a film's interfaces are left out.", "known_error": "It usually reads low, and it failed its check on changes. For about 35 chalcogenide glasses and films at room temperature, it gave a median of about 0.75 of the measured value, and 0.6 to 1.15 for eight in ten. Most bulk selenides read about 0.7, as did Ge₂Sb₂Te₅, the best-measured film, while one laboratory's films and two Te-rich glasses mostly read high. It followed the changes among bulk Ge–Ga–Se glasses, but among like tellurides it did worse than assuming none. Other temperatures are unchecked, and many such glasses soften or crystallise below 600 K.", "at_300_k_w_per_m_k": 0.151, "along_x_y_and_z_at_300_k_w_per_m_k": [0.151, 0.149, 0.152], "by_temperature_w_per_m_k": {"100 K": 0.141, "150 K": 0.147, "200 K": 0.149, "250 K": 0.15, "300 K": 0.151, "400 K": 0.152, "500 K": 0.152, "600 K": 0.152}}, "notes_on_the_results": {"remarks": ["1 of the 6 melts showed Bragg peaks at first, and ended amorphous only when cooled again, faster."]}, "run_times": ["r²SCAN+rVV10 relaxation, perturbation theory and Allen–Feldman sums in our DFT code (100 atoms): 958 s on 16 vCPUs (AMD EPYC)."]}